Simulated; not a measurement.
{"title": "Diffusion of Au through IrO₂, by Ir vacancies", "series": ["Au in conducting borides, oxides and phosphides, on a metal's site", "Guests in IrO₂, on the Ir site"], "method": "Plane-wave PAW DFT in our DFT code, in a neutral periodic cell of the ideal crystal, of fixed size, at 0 K, with no zero-point energy or spin–orbit coupling. The learned potential PET-MAD-S 1.6 proposed starting structures, and gives none of the values. r²SCAN relaxed them with quicker settings: a 2×2×2 k-mesh, a smearing of 0.2 eV, coarser grids, larger cores for a host's late metals, and plane waves that fade out around 390 eV. r²SCAN's energies are single points at those structures, on a 5×5×5 mesh (interpolated from a coarser one) with that cutoff at 570 eV and a search for lower electronic and magnetic states, and are extrapolated from a smearing of 0.1 eV to none. PBEsol, RPBE and optB86b-vdW gave single points on the coarse mesh, with spin only where r²SCAN has moments and with those structures stretched to each one's own lattice, and take r²SCAN's correction for the mesh.", "search": "The potential found 25 forms and tried 183 paths between them. r²SCAN then made 25 relaxations, screened the saddles that could matter by single points, and made 23 climbing-image elastic bands, from bent starts. No saddle's vibrations were calculated. The search allows one vacancy, within 5.7 Å of the guest, and at most one host atom on a wrong site, so it leaves out clusters of vacancies. This is diffusion through the perfect lattice, while in a real film grain boundaries are often much faster.", "definitions": "The migration barrier is the highest saddle of the lowest path found on which the guest can travel without end, over the defect's lowest form. The pair has to travel as a whole, so the vacancy must also get round the guest, or leave it and come back. A binding energy is positive where the two attract. The activation energies are the highest saddle over the lone guest on its site, with and without the cost of making the vacancy, and hold at low temperature while few guests are paired. But where a vacancy costs less than the binding energy, most guests on these sites are paired in equilibrium, so the one with equilibrium vacancies counts from the pair, and equals the migration barrier. Clusters aren't allowed for. A guest that prefers another sort of site has to pay that difference too. A removed host atom goes to a reservoir at either of two limits. Each is where the host meets that pure element (face-centred cubic Ir; O₂ gas) or, if that comes first, where the other element's vacancies cost nothing. Each method has its own limits, which are named as in r²SCAN. These are outer bounds, which ignore antisites, the host's other compounds and any that the guest would form. A relaxation volume is by how much the defect would swell the crystal at a fixed shape (which the bulk modulus also assumes), and directions are on the conventional cell's three axes.", "known_errors": "Against measurements, the main method's activation energies with equilibrium vacancies, taken at a pure element's chemical potential or midway between the two and not at these records' narrower limits, were 51% off on average (2.25 eV, and at worst 101% too high, for Mo in MoSi₂) for 10 cases in TiC, ZrC, NbC, NiAl, MoSi₂, TiSi₂, CoSi₂ and TiN, and 9 were too high. That misses our mark for the values. The other functionals erred alike. The cell's size and the search's limits explain a part. The rest, which wasn't tested, is probably that real samples are off stoichiometry, and diffuse by clusters of defects or along boundaries. So diffusion in a real film may be many decades faster. The barrier wasn't checked apart from the other terms. In tests, a final mesh 1.6 times as dense moved 9 barriers by 0.01 eV on average (0.4% of their size, and 0.03 eV at most), and 21 vacancies' formation energies by 0.03 eV on average (1.4% of their size, and 0.13 eV at most). Cells of twice the size moved 14 barriers by 0.09 eV on average (3.0% of their size, and 0.39 eV at most), and 12 vacancies' formation energies by 0.07 eV on average (2.3% of their size, and 0.29 eV at most). VASP in our DFT code's place moved 7 barriers by 0.01 eV on average (0.3% of their size, and 0.02 eV at most), and 4 vacancies' formation energies by 0.01 eV on average (0.3% of their size, and 0.02 eV at most). The search can miss a lower path or form. Of 53 routes that a test searched again, twice as hard and with other potentials, 4 ended with a saddle or a resting form over 0.1 eV lower, and 2 with one that much higher, by up to 23% of the barrier. Binding energies are less sure in proportion. The denser mesh moved 7 of them by 0.03 eV on average (9% of their size, and 0.06 eV at most), and the larger cells moved 10 by 0.04 eV (10%, and 0.14 eV at most).", "doubts": ["Some of these results are doubtful; see the notes after them."], "host": {"name": "IrO₂", "structure": "rutile", "space_group": "P4_2/mnm (136)", "r²SCAN lattice constants, Å": [4.488, 4.488, 3.161], "r²SCAN bulk modulus, GPa": 305, "supercell": "144 sites, at least 12.69 Å from their images", "formation energy, eV per atom": {"r²SCAN": -0.95, "PBEsol": -0.88, "RPBE": -0.61, "optB86b-vdW": -0.95}, "r²SCAN mean Bader charges, e": {"Ir": 1.86, "O": -0.93}, "r²SCAN chemical potentials, in eV from the pure elements'": {"Ir-rich": {"Ir": 0.0, "O": -1.43}, "O-rich": {"Ir": -2.86, "O": 0.0}}}, "values": {"migration barrier, eV": {"r²SCAN": 4.64, "PBEsol": 4.39, "RPBE": 3.87, "optB86b-vdW": 4.26}, "vacancy's formation energy, eV": {"against pure Ir": {"r²SCAN": 3.88, "PBEsol": 2.99, "RPBE": 2.2, "optB86b-vdW": 3.08}, "Ir-rich": {"r²SCAN": 3.88, "PBEsol": 2.99, "RPBE": 2.2, "optB86b-vdW": 3.08}, "O-rich": {"r²SCAN": 1.02, "PBEsol": 0.34, "RPBE": 0.38, "optB86b-vdW": 0.24}}, "activation energy with equilibrium vacancies, eV": {"Ir-rich": {"r²SCAN": 8.34, "PBEsol": 7.28, "RPBE": 5.98, "optB86b-vdW": 7.24}, "O-rich": {"r²SCAN": 5.48, "PBEsol": 4.63, "RPBE": 4.15, "optB86b-vdW": 4.4}}, "binding energy of the lowest pair, eV": {"r²SCAN": 0.18, "PBEsol": 0.1, "RPBE": 0.09, "optB86b-vdW": 0.1}, "activation energy at a fixed concentration of vacancies, eV": {"r²SCAN": 4.46, "PBEsol": 4.29, "RPBE": 3.78, "optB86b-vdW": 4.16}, "r²SCAN binding energy of a pair 5.49 Å apart, partly with the quicker settings, eV": 0.04, "the path's highest hop that moves the guest": {"in which": "the guest moves 1.18 Å and an atom of Ir moves 1.04 Å", "its top over the lowest pair, eV": {"r²SCAN": 3.86, "PBEsol": 3.59, "RPBE": 3.24, "optB86b-vdW": 3.45}}, "directions": "That barrier is for travel within the (0 0 1) plane or any equivalent. A vacancy that goes further than 5.7 Å from the guest wasn't tried, and might open more directions at that barrier.", "migration barrier in all three dimensions (an upper bound), eV": {"r²SCAN": 4.89, "PBEsol": 4.65, "RPBE": 4.14, "optB86b-vdW": 4.51}, "agreement": "r²SCAN, PBEsol, RPBE and optB86b-vdW put the migration barrier from 3.87 to 4.64 eV, a spread of 17% of r²SCAN's value."}, "rates": {"about": "Each is log₁₀ of a rate in s⁻¹, as ν exp(−E/kT) with that functional's energy. ν is 5.9 THz, the frequency in a sine-shaped well of the limiting hop's r²SCAN height, length and mass. That leaves out the entropy and the number of equivalent hops, which can add two or more decades, and an error of 0.1 eV is 0.75 decades at 400 °C.", "one pair's passages over the highest saddle": {"100 °C": {"r²SCAN": -50.0, "PBEsol": -46.5, "RPBE": -39.4, "optB86b-vdW": -44.7}, "400 °C": {"r²SCAN": -22.0, "PBEsol": -20.1, "RPBE": -16.2, "optB86b-vdW": -19.1}, "800 °C": {"r²SCAN": -9.0, "PBEsol": -7.8, "RPBE": -5.4, "optB86b-vdW": -7.2}}}, "the lowest form, in r²SCAN": {"form": "The guest is on a site of Ir, 0.09 Å from its centre. Empty site: Ir (3.1 Å from the guest).", "guest's nearest atoms' distances, Å": {"O": [2.01, 2.01, 2.05, 2.05, 2.12, 2.12]}, "guest's Bader charge, e": 1.55, "guest's Bader volume, Å³": 13.1, "guest's moment, μB": 0.0, "relaxation volume, Å³": -0.7, "atoms around the guest (x y z from it, Å)": "O -1.42 -1.42 -0.05; O 1.42 1.42 -0.05; O -0.91 0.90 1.60; O 0.91 -0.91 1.60; O 0.88 -0.88 -1.72; O -0.88 0.88 -1.72; Ir 0.00 0.00 -3.26; O 3.10 -1.38 -0.09; O -3.10 1.38 -0.09; O 1.38 -3.10 -0.09; O -1.38 3.10 -0.09; Ir -2.21 2.21 1.48; Ir 2.21 -2.21 1.48"}, "the highest saddle, in r²SCAN": {"on a hop in which": "an atom of Ir moves 1.82 Å", "that atom's nearest atoms' distances, Å": {"O": [1.77, 1.98, 1.99, 2.1]}, "guest's nearest atoms' distances, Å": {"O": [1.97, 2.0, 2.06, 2.08, 2.18, 2.27]}, "guest's Bader charge, e": 1.36, "guest's Bader volume, Å³": 13.6, "guest's moment, μB": 0.12, "relaxation volume, Å³": 4.5, "atoms around the guest (x y z from it, Å)": "O -1.37 -1.41 0.03; O 1.45 1.38 0.07; O 0.91 -0.86 -1.64; O -0.79 0.84 1.73; O -0.79 1.01 -1.77; O 1.13 -0.83 1.79; Ir 2.56 0.69 1.56; Ir 0.08 0.04 -3.18; Ir 0.09 -0.02 3.27; O -2.98 1.38 0.02; O 3.10 -1.28 0.15; O -1.29 3.11 0.04; O 1.48 -3.07 0.06; Ir -2.16 -2.25 -1.55"}, "path": {"about": "Energies here are r²SCAN's with the quicker settings, over form A, which is the lowest with the final ones. These hops can be repeated without end, and each round advances the guest by 3.17 Å along [1 1 0] on average.", "forms": {"A": {"energy, eV": 0.0, "form": "The guest is on a site of Ir, 0.09 Å from its centre. Empty site: Ir (3.1 Å from the guest)."}, "B": {"energy, eV": 2.6, "form": "The guest is on a site of Ir, 0.06 Å from its centre. Empty or shared sites: Ir (3.2 Å from the guest), Ir (5.7 Å from the guest). An atom of Ir (3.6 Å from the guest) lies off the sites, 1.84 Å from an atom of O."}, "C": {"energy, eV": 0.1, "form": "The guest is on a site of Ir, 0.01 Å from its centre. Empty site: Ir (5.7 Å from the guest)."}, "D": {"energy, eV": 0.09, "form": "The guest is on a site of Ir, 0.06 Å from its centre. Empty site: Ir (3.5 Å from the guest)."}, "E": {"energy, eV": 3.65, "form": "The guest lies off the sites, 1.22 Å from the nearest. Empty or shared sites: O (1.2 Å from the guest), Ir (1.2 Å from the guest), Ir (2.6 Å from the guest), Ir (4.0 Å from the guest). An atom of O lies off the sites, 1.96 Å from the guest. An atom of Ir (3.1 Å from the guest) lies off the sites, 1.87 Å from an atom of O."}, "F": {"energy, eV": 2.25, "form": "The guest is on a site of Ir, 0.08 Å from its centre. Empty or shared sites: Ir (3.5 Å from the guest), Ir (4.4 Å from the guest). An atom of Ir (3.7 Å from the guest) lies off the sites, 1.85 Å from an atom of O."}, "G": {"energy, eV": 4.42, "form": "The guest is on a site of Ir, 0.12 Å from its centre. Empty or shared sites: Ir (3.6 Å from the guest), Ir (4.6 Å from the guest). An atom of Ir (3.0 Å from the guest) lies off the sites, 1.79 Å from an atom of O."}, "H": {"energy, eV": 0.17, "form": "The guest is on a site of Ir, 0.01 Å from its centre. Empty site: Ir (4.5 Å from the guest)."}, "I": {"energy, eV": 2.22, "form": "The guest lies off the sites, 1.63 Å from the nearest. Empty sites: Ir (2.2 Å from the guest), Ir (2.2 Å from the guest)."}}, "hops": [{"from": "A", "to": "B", "in which": "an atom of Ir moves 2.38 Å", "top, eV": 4.34}, {"from": "B", "to": "C", "in which": "an atom of Ir moves 1.2 Å", "top, eV": 3.06}, {"from": "C", "to": "D", "in which": "an atom of Ir moves 2.98 Å", "top, eV": 4.64}, {"from": "D", "to": "E", "in which": "the guest moves 1.18 Å and an atom of Ir moves 1.04 Å", "top, eV": 4.04}, {"from": "E", "to": "F", "in which": "the guest moves 2.57 Å", "top, eV": 4.04}, {"from": "F", "to": "G", "in which": "an atom of Ir moves 1.71 Å", "top, eV": 4.58}, {"from": "G", "to": "H", "in which": "an atom of Ir moves 1.82 Å", "top, eV": 4.7}, {"from": "H", "to": "I", "in which": "the guest moves 2.24 Å", "top, eV": 2.96}, {"from": "I", "to": "H", "in which": "the guest moves 2.24 Å", "top, eV": 2.96}, {"from": "H", "to": "G", "in which": "an atom of Ir moves 1.82 Å", "top, eV": 4.7}, {"from": "G", "to": "F", "in which": "an atom of Ir moves 1.71 Å", "top, eV": 4.58}, {"from": "F", "to": "E", "in which": "the guest moves 2.57 Å", "top, eV": 4.04}, {"from": "E", "to": "D", "in which": "the guest moves 1.18 Å and an atom of Ir moves 1.04 Å", "top, eV": 4.04}, {"from": "D", "to": "C", "in which": "an atom of Ir moves 2.98 Å", "top, eV": 4.64}, {"from": "C", "to": "B", "in which": "an atom of Ir moves 1.2 Å", "top, eV": 3.06}, {"from": "B", "to": "A", "in which": "an atom of Ir moves 2.38 Å", "top, eV": 4.34}]}, "notes_on_the_results": {"doubts": ["The final run for the highest saddle fell 0.12 eV into another electronic or magnetic state, and the atoms weren't relaxed again.", "The final run for another saddle fell 0.16 eV into another electronic or magnetic state, and the atoms weren't relaxed again."]}, "run_times": ["r²SCAN relaxation of the perfect supercell, in our DFT code (144 atoms): 59 s on 16 vCPUs (AMD EPYC).", "r²SCAN single points at the full cutoff, on the fine mesh with a search for lower electronic states, and on the coarse mesh, in our DFT code, 3 runs (143 to 144 atoms): 539 to 2,387 s each on 32 vCPUs (AMD EPYC).", "single points in PBEsol, RPBE, optB86b-vdW, in our DFT code, 2 runs (143 to 144 atoms): 159 to 240 s each on 8 vCPUs (AMD EPYC).", "relaxations of a reference crystal or molecule in each functional, in our DFT code, 8 runs (1 to 6 atoms): 8 to 46 s each on 8 vCPUs (AMD EPYC, Intel Xeon).", "a search for forms and paths with the learned potential PET-MAD-S 1.6, which only proposes structures (143 atoms): 4,772 s on 8 vCPUs (AMD EPYC).", "a stretch of the search for the lowest path, which is many r²SCAN relaxations and elastic bands, in our DFT code, 7 runs (143 atoms): 2,901 to 4,135 s each on 16 vCPUs (AMD EPYC, Intel Xeon).", "a stretch of the search for the lowest path, which is many r²SCAN relaxations and elastic bands, in our DFT code (143 atoms): 239 s on one H100.", "r²SCAN single points at the full cutoff, on the fine mesh with a search for lower electronic states, and on the coarse mesh, in our DFT code, 8 runs (143 atoms): 95 to 244 s each on one H100.", "single points in PBEsol, RPBE, optB86b-vdW, in our DFT code (143 atoms): 336 s on one H100.", "a search for single sites' forms with the learned potential PET-MAD-S 1.6, which only proposes structures, 2 runs (143 to 144 atoms): 242 to 1,328 s each on 4 vCPUs (AMD EPYC).", "r²SCAN relaxations of one site, in our DFT code, 2 runs (143 to 144 atoms): 71 to 137 s each on 8 vCPUs (AMD EPYC, Intel Xeon).", "single points in PBEsol, RPBE, optB86b-vdW, in our DFT code (144 atoms): 2,191 s on 16 vCPUs (Intel Xeon)."]}